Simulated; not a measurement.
{"subject": "A step of wet etching: the Si–H bond of Si(SiH₃)F₂–H, attacked in water by H₂O₂ with NH₃, as an oxidant, with 3 further water molecules", "context": "The cluster is a free molecule that stands for one site of silicon, with no lattice to hold it. The etchant is met in the SC-1 clean. Clusters and etchants are crossed systematically, so this needn't be a workable etch, and one step's rate isn't a film's etch rate.", "cluster_smiles": "F[Si:1](F)([SiH3])[H:2]", "etchant_smiles": "[OH:3][OH:4].N", "numbered_atoms": "1 is the centre, 2 leaves it, and 3 or an atom like it attacks, and parts from 4. Protons on N, O, S and halogens are free to move, so the names are of the starting forms.", "total_charge": 0, "method": {"search": "A learned potential (OrbMol-v2), with a correction for the solvent that we fitted to DFT, searched at random for the complexes, intermediates and saddles, with protons passing directly or by way of the other molecules. It kept only paths on which the named etchant breaks the named bond, though a water may bind the centre too, and which leave the cluster's other bonds whole. So an attack by another of the molecules, on another bond or on a capping group may be faster. Most of that search ran on a quicker network that we taught to copy the potential, which then refined the lowest. All structures are closed shells, so no path by way of radicals, or of the solid's own electrons and holes, was searched.", "structures_and_vibrations": "B3LYP-D4 in PySCF, in a C-PCM continuum of water with SMD's radii (but at least 2 Å for metals), then converged the lowest candidates, followed each saddle downhill to both its ends by relaxations in short steps, and gave the vibrations, by differences of its forces. Its basis is def2-SVP on H to F, and def2-TZVP on heavier atoms without the main groups' f functions, with diffuse functions on N, chalcogens and halogens. Every structure, vibration and energy here is from DFT or beyond. ", "energies": "Final energies are single points by PySCF, in the def2-TZVPD basis with density fitting, in SMD's continuum of water at 25 °C, with SMD18's radii for Br and I and at least 2 Å for each metal. Elements past Kr have def2's scalar-relativistic core potentials, and there is no other relativity, no spin–orbit coupling and no counterpoise correction. The second continuum is C-PCM, with 1.2 times the van der Waals radii (1.32 Å for H, and at least 2.4 Å for metals) and no surface tensions. The values in a vacuum are on the same structures. There most ions with two or more negative charges don't bind their last electrons, which only the basis holds in. CCSD(T) is a composite estimate of its basis limit in a vacuum, with ωB97M-V's solvation energy added: Hartree–Fock in quadruple zeta, MP2's correlation extrapolated from triple and quadruple zeta (both by PySCF), and Psi4's DLPNO-CCSD(T) less its local MP2 in triple zeta, with its normal cut-offs, but for a tight one on pairs and looser ones on triples. The bases are jun-cc-pV(n+d)Z for H, B to F and Al to Cl, cc-pwCVnZ for the d block, and aug-cc-pwCVnZ less its highest diffuse shell for the heavier p block, with core potentials from Cu on. The d block's outer cores and the heavier p block's d shells are correlated, and other cores are frozen. On 14 small reactions of ours, the local approximation was 0.014 eV (0.6% of their mean size) from canonical CCSD(T) on average, and at most 0.04 eV (3%), and bound every complex a little too weakly.", "charges_and_bond_orders": "Charges, Wiberg's bond orders (both in intrinsic atomic orbitals) and frontier levels are ωB97M-V's in SMD. Atoms are numbered by their lines in that point's own structure, and angles are in degrees.", "free_energies": "A free energy adds to each method's energy the zero-point and thermal terms of a rigid rotor and harmonic oscillator, with Grimme's free-rotor entropy for soft modes, at 1 mol/L. Each state is the lowest arrangement that was found for it, with no symmetry number or entropy of conformers, so values are for one bond. Changes of conformer and of hydrogen bonds, the moves of protons away from an intermediate's centre or within the reactants' and products' complexes, and a metal's uptake of water are all taken to be fast.", "barriers_and_rates": "The barrier is the largest rise in free energy along the path, from the separate reactants, their complex, or any intermediate that is reached before that rise's top. B3LYP-D4, with estimated thermal terms, judges which minima off the path are so reached. But where such a minimum seemed deep enough to raise the barrier, and its way in lay within about 30 kJ/mol of that top, ωB97M-V at 25 °C settles it for all methods. Every method's barrier is along the path that is lowest by ωB97M-V, which needn't be its own lowest. Rates are Eyring's, with no tunnelling or recrossing. The continuum is that of pure water at 25 °C at every temperature, which is a rough stand-in for a hot or concentrated bath, and its own entropy is counted in the energy. Bringing molecules together costs a gas's entropy here, so a barrier from the separate reactants probably grows too fast with temperature, by roughly 15 kJ/mol in 100 K, and these rates give no reliable activation energy."}, "known_errors": "These calculations missed their check against measurements, in every method. On 31 measured rates of molecules in water, ωB97M-V's barriers are 13 kJ/mol (17%) off on average, which is over a hundredfold in rate. It orders 49 of 53 clearly different pairs of molecules' rates rightly, but its differences are about as far off as the measured ones are large. Against 19 etch rates of Si, Ge and their compounds, each taken as one site's barrier, it's 27 kJ/mol (30%) off, and orders only 16 of 21 clear pairs rightly, so it doesn't predict selectivities. Its 22 activation energies are 30 kJ/mol (51%) too low on average. No molecule tested an oxidation, fluoride's attack on Si, or any bond of Si or Ge but Si–O, and nothing tested HfO₂, ZrO₂, a low-k film or any III–V compound but AlN. For Si–Si and Si–H bonds, ωB97M-V's barriers are 4 kJ/mol (5%) off on average against five etch rates of silicon, in baths with no oxidant. In our oxidations by peroxides, ωB97M-V is on average 14 kJ/mol (about 12% of the barrier) above CCSD(T) at 100 highest saddles whose O–O is over 1.7 Å, by up to 49, but on average level with it at 292 shorter ones. So a barrier with a long O–O is probably too high, and its choice between two mechanisms with unlike O–O lengths is unreliable. The products' complex is the lowest oxidised form that was found, which may lie further steps beyond the last saddle. In our own tests, three new searches in place of the one, with an earlier and less thorough way of following them up, moved 102 barriers by 4 kJ/mol (6%) on average, 13 of them by over 10, and by at most 26. Converging and vibrating the structures again in a triple-zeta basis on every atom moved 21 smaller cases' barriers by 1.2 kJ/mol (1.4%) on average, and by at most 4. The forces leave out the grid's response. Adding it, on a finer grid, moved 34 structures' free energies by 0.3 kJ/mol on average (0.4% of a typical barrier), and by at most 3.", "separate_reactants": {"about": "The zero of every level is the cluster alone at 1 mol/L, and the etchant together with its waters at 1 mol/L, each in the continuum. That leaves out the coming together of NH₃ and H₂O₂ from a dilute bath, whose free energy is +3 kJ/mol by ωB97M-V at 1 mol/L, from three waters round each.", "cluster": {"centre": "Si2", "centre's_charge": 1.35, "centre's_neighbours": [{"atoms": "Si2–H5", "group": "H, which leaves", "length_ang": 1.476, "bond_order": 0.89, "charge": -0.18}, {"atoms": "Si2–F1", "group": "F", "length_ang": 1.621, "bond_order": 0.63, "charge": -0.59, "hydrogen_bonds_accepted": 0, "angle_from_the_leaving_atom": 107}, {"atoms": "Si2–F3", "group": "F", "length_ang": 1.621, "bond_order": 0.63, "charge": -0.59, "hydrogen_bonds_accepted": 0, "angle_from_the_leaving_atom": 107}, {"atoms": "Si2–Si4", "group": "SiH₃", "length_ang": 2.346, "bond_order": 0.95, "charge": 0.35, "angle_from_the_leaving_atom": 119}], "highest_filled_eV": -10.514, "lowest_empty_eV": 1.002}, "etchant_with_its_waters": {"molecules": "H₂O₂ + NH₃ + 3 H₂O", "highest_filled_eV": -10.094}}, "mechanism": "oxidation in several steps", "lowest_path_found": [{"point": "the reactants' complex", "molecules": "Si₂H₄F₂ + H₂O₂ + NH₃ + 3 H₂O", "free_energy_at_25_C_kJ_per_mol": {"ωB97M-V": 24.5, "PBE0-D3(BJ)": 27.0, "r²SCAN-D4": 23.6, "LC-ωPBE-D3(BJ)": 27.1, "CCSD(T)": 29.5, "ωB97M-V in C-PCM": 28.7}, "energy_without_thermal_terms_by_ωB97M-V_kJ_per_mol": -31.1, "centre": "Si2", "centre's_charge": 1.32, "centre's_neighbours": [{"atoms": "Si2–H5", "group": "H, which leaves", "length_ang": 1.471, "bond_order": 0.89, "charge": -0.18}, {"atoms": "Si2–F1", "group": "F", "length_ang": 1.625, "bond_order": 0.62, "charge": -0.58, "hydrogen_bonds_accepted": 0, "angle_from_the_leaving_atom": 110}, {"atoms": "Si2–F3", "group": "F", "length_ang": 1.64, "bond_order": 0.59, "charge": -0.6, "hydrogen_bonds_accepted": 0, "angle_from_the_leaving_atom": 103}, {"atoms": "Si2–Si4", "group": "SiH₃", "length_ang": 2.343, "bond_order": 0.95, "charge": 0.35, "angle_from_the_leaving_atom": 122}]}, {"point": "saddle 1", "what": "Between the two ends of its descents, Si2–O6 forms and H15 moves from O6 to N8.", "unstable_mode_per_cm": "141i", "that_mode_mostly_changes": ["N8–H15", "Si2–O6", "O6–H15"], "free_energy_at_25_C_kJ_per_mol": {"ωB97M-V": 26.4, "PBE0-D3(BJ)": 32.6, "r²SCAN-D4": 24.0, "LC-ωPBE-D3(BJ)": 29.2, "CCSD(T)": 34.9, "ωB97M-V in C-PCM": 30.0}, "energy_without_thermal_terms_by_ωB97M-V_kJ_per_mol": -26.5, "centre": "Si2", "centre's_charge": 1.28, "centre's_neighbours": [{"atoms": "Si2–H5", "group": "H, which leaves", "length_ang": 1.469, "bond_order": 0.87, "charge": -0.18}, {"atoms": "Si2–F1", "group": "F", "length_ang": 1.656, "bond_order": 0.56, "charge": -0.62, "hydrogen_bonds_accepted": 0, "angle_from_the_leaving_atom": 100}, {"atoms": "Si2–F3", "group": "F", "length_ang": 1.646, "bond_order": 0.58, "charge": -0.58, "hydrogen_bonds_accepted": 1, "angle_from_the_leaving_atom": 109}, {"atoms": "Si2–Si4", "group": "SiH₃", "length_ang": 2.34, "bond_order": 0.95, "charge": 0.35, "angle_from_the_leaving_atom": 130}, {"atoms": "Si2–O6", "group": "OH(O)", "length_ang": 2.347, "bond_order": 0.2, "charge": -0.42, "hydrogen_bonds_accepted": 1, "angle_from_the_leaving_atom": 73}], "other_changing_bonds": [{"atoms": "O6–H15", "length_ang": 1.114, "bond_order": 0.53}, {"atoms": "N8–H15", "length_ang": 1.422, "bond_order": 0.33}]}, {"point": "intermediate 1", "what": "an adduct", "molecules": "Si₂H₅O₂F₂⁻ + NH₄⁺ + 3 H₂O", "free_energy_at_25_C_kJ_per_mol": {"ωB97M-V": -15.9, "PBE0-D3(BJ)": -10.6, "r²SCAN-D4": -18.7, "LC-ωPBE-D3(BJ)": -10.4, "CCSD(T)": -9.0, "ωB97M-V in C-PCM": -8.0}, "energy_without_thermal_terms_by_ωB97M-V_kJ_per_mol": -82.8, "centre": "Si2", "centre's_charge": 1.32, "centre's_neighbours": [{"atoms": "Si2–H5", "group": "H, which leaves", "length_ang": 1.482, "bond_order": 0.86, "charge": -0.22}, {"atoms": "Si2–F1", "group": "F", "length_ang": 1.736, "bond_order": 0.46, "charge": -0.67, "hydrogen_bonds_accepted": 0, "angle_from_the_leaving_atom": 91}, {"atoms": "Si2–F3", "group": "F", "length_ang": 1.676, "bond_order": 0.55, "charge": -0.59, "hydrogen_bonds_accepted": 1, "angle_from_the_leaving_atom": 112}, {"atoms": "Si2–Si4", "group": "SiH₃", "length_ang": 2.368, "bond_order": 0.88, "charge": 0.28, "angle_from_the_leaving_atom": 130}, {"atoms": "Si2–O6", "group": "O(O)", "length_ang": 1.799, "bond_order": 0.53, "charge": -0.56, "hydrogen_bonds_accepted": 1, "angle_from_the_leaving_atom": 92}]}, {"point": "saddle 2", "what": "Between the two ends of its descents, H5–O7 forms, Si2–H5 breaks, O6–O7 breaks and H17 moves from N8 to O6.", "unstable_mode_per_cm": "672i", "that_mode_mostly_changes": ["H5–O7", "O6–O7"], "free_energy_at_25_C_kJ_per_mol": {"ωB97M-V": 55.9, "PBE0-D3(BJ)": 34.1, "r²SCAN-D4": -3.9, "LC-ωPBE-D3(BJ)": 76.1, "CCSD(T)": 40.7, "ωB97M-V in C-PCM": 62.7}, "energy_without_thermal_terms_by_ωB97M-V_kJ_per_mol": 0.9, "centre": "Si2", "centre's_charge": 1.44, "centre's_neighbours": [{"atoms": "Si2–H5", "group": "H, which leaves", "length_ang": 1.611, "bond_order": 0.48, "charge": -0.14}, {"atoms": "Si2–F1", "group": "F", "length_ang": 1.643, "bond_order": 0.58, "charge": -0.6, "hydrogen_bonds_accepted": 0, "angle_from_the_leaving_atom": 94}, {"atoms": "Si2–F3", "group": "F", "length_ang": 1.674, "bond_order": 0.52, "charge": -0.6, "hydrogen_bonds_accepted": 1, "angle_from_the_leaving_atom": 160}, {"atoms": "Si2–Si4", "group": "SiH₃", "length_ang": 2.351, "bond_order": 0.89, "charge": 0.29, "angle_from_the_leaving_atom": 94}, {"atoms": "Si2–O7", "group": "O(O)", "length_ang": 1.677, "bond_order": 0.69, "charge": -0.58, "hydrogen_bonds_accepted": 1, "angle_from_the_leaving_atom": 61}], "other_changing_bonds": [{"atoms": "H5–O7", "length_ang": 1.677, "bond_order": 0.25}, {"atoms": "O6–O7", "length_ang": 1.751, "bond_order": 0.64}]}, {"point": "the products' complex", "molecules": "Si₂H₅O₂F₂⁻ + NH₄⁺ + 3 H₂O", "free_energy_at_25_C_kJ_per_mol": {"ωB97M-V": -474.0, "PBE0-D3(BJ)": -463.0, "r²SCAN-D4": -471.0, "LC-ωPBE-D3(BJ)": -474.4, "CCSD(T)": -476.6, "ωB97M-V in C-PCM": -468.6}, "energy_without_thermal_terms_by_ωB97M-V_kJ_per_mol": -548.9, "centre": "Si2", "centre's_charge": 1.6, "centre's_neighbours": [{"atoms": "Si2–H5", "group": "H(O), which leaves", "length_ang": 2.276, "bond_order": 0, "charge": 0.41}, {"atoms": "Si2–F1", "group": "F", "length_ang": 1.725, "bond_order": 0.46, "charge": -0.66, "hydrogen_bonds_accepted": 0}, {"atoms": "Si2–F3", "group": "F", "length_ang": 1.743, "bond_order": 0.47, "charge": -0.67, "hydrogen_bonds_accepted": 0}, {"atoms": "Si2–Si4", "group": "SiH₃", "length_ang": 2.349, "bond_order": 0.88, "charge": 0.27}, {"atoms": "Si2–O6", "group": "OH", "length_ang": 1.703, "bond_order": 0.65, "charge": -0.86, "hydrogen_bonds_accepted": 2}, {"atoms": "Si2–O11", "group": "OH", "length_ang": 1.69, "bond_order": 0.68, "charge": -0.88, "hydrogen_bonds_accepted": 1}]}], "barrier": {"at_25_C_kJ_per_mol": {"ωB97M-V": 77.5, "PBE0-D3(BJ)": 52.6, "r²SCAN-D4": 46.3, "LC-ωPBE-D3(BJ)": 99.2, "CCSD(T)": 50.8, "ωB97M-V in C-PCM": 74.7}, "range_over_the_methods_kJ_per_mol": 52.9, "that_range_as_percent_of_ωB97M-V's_barrier": 68, "by_ωB97M-V_it_runs": "from intermediate 2, a side well that is reached more easily than that top, to saddle 2", "its_parts_by_ωB97M-V_kJ_per_mol": {"energy_in_a_vacuum": 53.2, "the_continuum": 41.2, "zero_point_energy": -14.4, "thermal_enthalpy": 2.2, "minus_T_times_entropy": -4.6}, "the_same_rise_by_the_structures'_B3LYP-D4_kJ_per_mol": 51.4}, "rates": [{"celsius": 25, "barrier_by_ωB97M-V_kJ_per_mol": 77.5, "log10_of_the_rate_per_second_with_1_mol_per_L_of_etchant_with_its_parts_together": {"ωB97M-V": -0.8, "PBE0-D3(BJ)": 3.6, "r²SCAN-D4": 4.7, "LC-ωPBE-D3(BJ)": -4.6, "CCSD(T)": 3.9, "ωB97M-V in C-PCM": -0.3}}, {"celsius": 80, "barrier_by_ωB97M-V_kJ_per_mol": 76.9, "log10_of_the_rate_per_second_with_1_mol_per_L_of_etchant_with_its_parts_together": {"ωB97M-V": 1.5, "PBE0-D3(BJ)": 5.2, "r²SCAN-D4": 6.1, "LC-ωPBE-D3(BJ)": -1.7, "CCSD(T)": 5.4, "ωB97M-V in C-PCM": 1.9}}], "other_minima": [{"point": "intermediate 2", "what": "an adduct", "molecules": "Si₂H₅OF₂⁻ + H₂O₂ + NH₄⁺ + 2 H₂O", "free_energy_at_25_C_kJ_per_mol": {"ωB97M-V": -21.6, "PBE0-D3(BJ)": -18.5, "r²SCAN-D4": -22.3, "LC-ωPBE-D3(BJ)": -23.1, "CCSD(T)": -10.1, "ωB97M-V in C-PCM": -12.1}, "energy_without_thermal_terms_by_ωB97M-V_kJ_per_mol": -93.5, "centre": "Si2", "centre's_charge": 1.31, "centre's_neighbours": [{"atoms": "Si2–H5", "group": "H, which leaves", "length_ang": 1.483, "bond_order": 0.86, "charge": -0.22}, {"atoms": "Si2–F1", "group": "F", "length_ang": 1.799, "bond_order": 0.41, "charge": -0.64, "hydrogen_bonds_accepted": 1, "angle_from_the_leaving_atom": 89}, {"atoms": "Si2–F3", "group": "F", "length_ang": 1.758, "bond_order": 0.43, "charge": -0.64, "hydrogen_bonds_accepted": 1, "angle_from_the_leaving_atom": 91}, {"atoms": "Si2–Si4", "group": "SiH₃", "length_ang": 2.356, "bond_order": 0.91, "charge": 0.28, "angle_from_the_leaving_atom": 122}, {"atoms": "Si2–O9", "group": "OH", "length_ang": 1.697, "bond_order": 0.67, "charge": -0.86, "hydrogen_bonds_accepted": 1, "angle_from_the_leaving_atom": 117}]}], "ways_into_side_wells": [{"from": "the reactants' complex", "to": "an adduct", "point": "saddle 3", "what": "Between the two ends of its descents, Si2–O10 forms.", "unstable_mode_per_cm": "53i", "that_mode_mostly_changes": ["Si2–O10"], "free_energy_at_25_C_kJ_per_mol": {"ωB97M-V": 37.2, "PBE0-D3(BJ)": 44.7, "r²SCAN-D4": 39.4, "LC-ωPBE-D3(BJ)": 41.5, "CCSD(T)": 43.2, "ωB97M-V in C-PCM": 41.2}, "energy_without_thermal_terms_by_ωB97M-V_kJ_per_mol": -14.7, "centre": "Si2", "centre's_charge": 1.32, "centre's_neighbours": [{"atoms": "Si2–H5", "group": "H, which leaves", "length_ang": 1.461, "bond_order": 0.89, "charge": -0.17}, {"atoms": "Si2–F1", "group": "F", "length_ang": 1.632, "bond_order": 0.61, "charge": -0.59, "hydrogen_bonds_accepted": 0, "angle_from_the_leaving_atom": 106}, {"atoms": "Si2–F3", "group": "F", "length_ang": 1.637, "bond_order": 0.6, "charge": -0.6, "hydrogen_bonds_accepted": 0, "angle_from_the_leaving_atom": 105}, {"atoms": "Si2–Si4", "group": "SiH₃", "length_ang": 2.347, "bond_order": 0.95, "charge": 0.34, "angle_from_the_leaving_atom": 130}, {"atoms": "Si2–O10", "group": "OH₂", "length_ang": 2.998, "bond_order": 0.06, "charge": -0.83, "hydrogen_bonds_accepted": 0, "angle_from_the_leaving_atom": 65}]}, {"from": "an adduct", "to": "intermediate 2", "point": "saddle 4", "what": "Between the two ends of its descents, H16 moves from O9 to O7 and H20 moves from O7 to N8.", "unstable_mode_per_cm": "555i", "that_mode_mostly_changes": ["N8–H20", "O7–H20"], "free_energy_at_25_C_kJ_per_mol": {"ωB97M-V": 21.7, "PBE0-D3(BJ)": 16.5, "r²SCAN-D4": 7.3, "LC-ωPBE-D3(BJ)": 16.7, "CCSD(T)": 34.3, "ωB97M-V in C-PCM": 29.5}, "energy_without_thermal_terms_by_ωB97M-V_kJ_per_mol": -29.0, "centre": "Si2", "centre's_charge": 1.31, "centre's_neighbours": [{"atoms": "Si2–H5", "group": "H, which leaves", "length_ang": 1.479, "bond_order": 0.87, "charge": -0.21}, {"atoms": "Si2–F1", "group": "F", "length_ang": 1.745, "bond_order": 0.45, "charge": -0.64, "hydrogen_bonds_accepted": 1, "angle_from_the_leaving_atom": 90}, {"atoms": "Si2–F3", "group": "F", "length_ang": 1.765, "bond_order": 0.43, "charge": -0.64, "hydrogen_bonds_accepted": 1, "angle_from_the_leaving_atom": 90}, {"atoms": "Si2–Si4", "group": "SiH₃", "length_ang": 2.35, "bond_order": 0.92, "charge": 0.3, "angle_from_the_leaving_atom": 127}, {"atoms": "Si2–O9", "group": "OH₂", "length_ang": 1.741, "bond_order": 0.58, "charge": -0.74, "hydrogen_bonds_accepted": 0, "angle_from_the_leaving_atom": 116}], "other_changing_bonds": [{"atoms": "O7–H16", "length_ang": 1.403, "bond_order": 0.27}, {"atoms": "O7–H20", "length_ang": 1.158, "bond_order": 0.48}, {"atoms": "N8–H20", "length_ang": 1.357, "bond_order": 0.38}, {"atoms": "O9–H16", "length_ang": 1.074, "bond_order": 0.56}]}], "net_reaction": {"about": "That bond's reaction with the neutral reagent, between separate molecules in the continuum with no explicit water, each at 1 mol/L but for water, which is pure. The path's own products may differ from these, as by taking up water. Against eight measured equilibria, ωB97M-V's net reactions are 28 kJ/mol (109%) too favourable for the four in which HF replaces a borate's OH, and 6 (47%) off on average for the rest.", "smiles": "F[SiH](F)[SiH3] + OO >> O + O[Si](F)(F)[SiH3]", "free_energy_at_25_C_kJ_per_mol": {"ωB97M-V": -455.0, "PBE0-D3(BJ)": -448.0, "r²SCAN-D4": -452.1, "LC-ωPBE-D3(BJ)": -455.2, "CCSD(T)": -466.6, "ωB97M-V in C-PCM": -452.8}, "energy_without_thermal_terms_by_ωB97M-V_kJ_per_mol": -470.7}, "starts_in_the_search": 9330, "series": ["Si–H, with F or SiH₃ on the centre, in which what changes is the number of SiH₃ groups on the centre", "Si(SiH₃)–H, with H or F on the centre, in which what changes is the number of F groups on the centre", "Si(SiH₃)F₂–H with each etchant"], "structures_ang": {"the separate cluster": ["F 0.744 1.172 1.769", "Si -0.167 1.025 0.436", "F 0.447 2.118 -0.592", "Si 0.087 -1.126 -0.465", "H -1.520 1.492 0.795", "H -0.664 -1.192 -1.743", "H 1.530 -1.375 -0.700", "H -0.457 -2.113 0.500"], "the reactants' complex": ["F 0.058 -0.442 -1.707", "Si 1.353 0.512 -1.937", "F 1.306 0.689 -3.567", "Si 1.087 2.661 -1.044", "H 2.586 -0.262 -1.725", "O -1.536 -0.521 2.477", "O -0.947 0.576 1.746", "N -2.538 0.841 -0.339", "O 1.445 0.067 0.639", "O 1.562 -2.657 0.413", "O -1.136 -2.622 0.841", "H 2.302 3.007 -0.264", "H -0.104 2.703 -0.163", "H 0.919 3.652 -2.139", "H -1.358 -1.312 1.893", "H -1.599 0.713 0.946", "H -2.067 0.367 -1.114", "H -2.688 1.810 -0.629", "H -3.460 0.412 -0.239", "H 2.135 0.482 1.179", "H 0.584 0.239 1.111", "H -1.439 -3.450 1.242", "H 2.065 -3.044 1.145", "H -0.162 -2.740 0.700", "H 1.633 -1.679 0.536"], "saddle 1": ["F -2.384 -1.620 1.500", "Si -1.208 -0.815 0.658", "F -1.465 -1.541 -0.797", "Si -2.014 1.381 0.690", "H -0.004 -1.391 1.271", "O 0.645 0.169 -0.395", "O 0.531 1.204 -1.391", "N 2.234 -1.493 -1.465", "O 1.785 1.306 1.857", "O -0.940 -0.169 -3.210", "O -0.439 0.589 3.376", "H -0.972 2.380 1.013", "H -2.592 1.705 -0.643", "H -3.110 1.474 1.689", "H 1.350 -0.566 -0.849", "H -1.323 -0.784 -2.560", "H 3.104 -1.052 -1.776", "H 1.805 -1.928 -2.286", "H 2.490 -2.247 -0.821", "H 2.599 0.826 2.069", "H 1.467 0.911 1.010", "H -1.697 0.322 -3.565", "H -0.013 0.770 -2.104", "H -0.252 -0.260 3.802", "H 0.404 0.829 2.924"], "intermediate 1": ["F 1.035 3.226 -2.363", "Si 1.080 1.614 -1.719", "F -0.595 1.558 -1.748", "Si 2.147 2.504 0.198", "H 1.664 1.090 -2.977", "O 1.201 0.011 -0.911", "O 0.777 -1.105 -1.754", "N 0.086 -0.572 1.576", "O -0.828 -3.294 1.260", "O -2.202 0.705 0.344", "O -1.740 -1.758 -0.931", "H 2.330 1.573 1.346", "H 1.382 3.679 0.707", "H 3.502 3.005 -0.173", "H 0.618 -0.380 0.693", "H -0.154 -1.288 -1.446", "H 0.634 -0.298 2.397", "H -0.159 -1.580 1.620", "H -0.787 -0.023 1.522", "H -1.437 -3.713 1.889", "H -0.174 -3.979 1.048", "H -3.047 1.162 0.467", "H -1.735 1.191 -0.364", "H -1.530 -2.379 -0.201", "H -2.066 -0.949 -0.479"], "saddle 2": ["F -1.863 -2.654 1.848", "Si -0.949 -1.598 0.983", "F -1.614 -0.239 1.700", "Si 1.253 -1.401 1.782", "H -0.567 -2.686 -0.141", "O -2.237 0.191 -0.950", "O -1.415 -1.315 -0.603", "N -0.225 2.069 -0.636", "O 2.093 0.871 -1.803", "O -0.209 2.135 2.249", "O 0.436 -1.111 -2.700", "H 2.046 -0.585 0.824", "H 1.876 -2.750 1.855", "H 1.345 -0.765 3.124", "H -2.388 -0.004 -1.890", "H 0.671 1.697 -1.021", "H -0.998 1.373 -0.813", "H -0.450 2.958 -1.092", "H -0.141 2.218 0.389", "H 1.576 0.096 -2.139", "H 2.651 0.508 -1.098", "H -0.805 1.363 2.267", "H -0.712 2.850 2.669", "H -0.207 -1.237 -1.968", "H 0.834 -1.984 -2.835"], "the products' complex": ["F 0.972 0.358 0.099", "Si 0.011 0.451 1.528", "F -0.993 0.504 2.951", "Si 0.728 2.671 1.804", "H -2.182 0.059 1.061", "O -1.350 0.105 0.565", "O -0.023 -0.103 -3.362", "N -0.577 -1.960 -1.265", "O 1.541 -2.882 0.406", "O -1.538 1.569 -1.787", "O 0.867 -0.870 2.144", "H 2.217 2.760 1.816", "H 0.271 3.500 0.650", "H 0.243 3.349 3.040", "H 0.894 0.211 -3.396", "H -0.514 0.590 -2.855", "H -0.275 -1.408 -2.097", "H -1.229 -2.697 -1.550", "H -1.039 -1.303 -0.605", "H 2.438 -2.718 0.079", "H 0.247 -2.377 -0.778", "H -1.152 2.438 -1.599", "H -1.494 1.084 -0.930", "H 0.562 -1.163 3.016", "H 1.374 -2.165 1.067"], "intermediate 2": ["F 0.021 -0.125 2.709", "Si 1.355 -0.251 1.510", "F 2.656 -0.411 0.338", "Si 0.852 1.961 0.873", "H 2.294 -0.566 2.615", "O 0.361 -2.137 -1.822", "O -0.030 -0.861 -2.366", "N -2.303 0.112 -0.988", "O 0.564 -1.555 0.766", "O -2.524 -0.233 1.792", "O 2.390 0.248 -2.267", "H 1.029 2.883 2.032", "H 1.678 2.501 -0.243", "H -0.575 2.079 0.457", "H 0.450 -1.940 -0.846", "H 0.839 -0.362 -2.397", "H -3.097 -0.351 -1.443", "H -1.413 -0.232 -1.416", "H -2.379 1.123 -1.144", "H -2.335 -0.076 0.044", "H -0.282 -1.790 1.176", "H -2.890 -1.090 2.059", "H -1.636 -0.192 2.211", "H 2.572 0.051 -1.321", "H 2.402 1.215 -2.328"], "saddle 3": ["F 1.532 0.286 -3.138", "Si 0.441 0.195 -1.928", "F -0.977 0.070 -2.734", "Si 0.361 2.326 -0.946", "H 0.635 -1.119 -1.320", "O -0.806 -1.729 0.929", "O -0.831 -0.301 0.763", "N -3.253 0.175 -0.067", "O 1.887 -2.601 0.657", "O 2.766 -0.001 -0.045", "O 1.237 0.872 2.185", "H -0.668 2.396 0.117", "H -0.028 3.251 -2.045", "H 1.676 2.746 -0.411", "H -1.041 -1.849 1.868", "H -1.822 -0.109 0.455", "H -3.534 -0.493 -0.789", "H -3.302 1.105 -0.490", "H -3.970 0.142 0.663", "H 0.944 -2.338 0.721", "H 1.910 -3.260 -0.053", "H 2.578 -0.953 0.098", "H 2.358 0.412 0.747", "H 0.435 0.445 1.809", "H 1.471 0.334 2.956"], "saddle 4": ["F -1.896 1.419 -1.104", "Si -1.145 -0.133 -1.377", "F -0.271 -1.638 -1.674", "Si -2.233 -1.160 0.435", "H -1.598 -0.119 -2.784", "O 2.411 -1.839 -1.623", "O 2.424 -0.764 -0.657", "N 2.014 -1.945 1.525", "O 0.401 0.606 -1.062", "O -1.772 3.160 0.982", "O 0.784 2.853 0.090", "H -3.059 -2.309 -0.031", "H -3.122 -0.248 1.205", "H -1.221 -1.710 1.382", "H 1.446 -1.955 -1.785", "H 1.285 0.020 -0.898", "H 2.232 -1.349 2.327", "H 2.570 -2.799 1.617", "H 1.027 -2.209 1.599", "H 2.251 -1.303 0.353", "H 0.511 1.538 -0.637", "H -1.944 2.735 1.836", "H -1.996 2.483 0.309", "H 0.988 3.571 -0.529", "H -0.086 3.094 0.501"]}, "run_times": ["search by a learned potential (OrbMol-v2) plus a model of solvation (25 atoms): 1,008 s on 32 vCPUs (Intel Xeon).", "convergence of saddles, with the descents to their ends, by B3LYP-D4 in C-PCM water, in PySCF, 4 runs (25 atoms): 667 to 1,278 s each on 8 vCPUs (AMD EPYC, Intel Xeon).", "relaxation of the lowest candidates by B3LYP-D4 in C-PCM water, in PySCF, 4 runs (25 atoms): 331 to 366 s each on 8 vCPUs (Intel Xeon).", "vibrations by B3LYP-D4 in C-PCM water, in PySCF, 10 runs (17 to 25 atoms): 131 to 985 s each on 16 vCPUs (AMD EPYC, Intel Xeon).", "def2-TZVPD single points in PySCF, in four functionals in SMD water, and in ωB97M-V also in C-PCM and a vacuum, 16 runs (3 to 25 atoms): 18 to 970 s each on 4 vCPUs (AMD EPYC).", "search by a learned potential (OrbMol-v2) plus a model of solvation, 4 runs (3 to 9 atoms): 10 to 184 s each on 4 vCPUs (AMD EPYC).", "relaxation of the lowest candidates by B3LYP-D4 in C-PCM water, in PySCF, 9 runs (3 to 17 atoms): 17 to 203 s each on 4 vCPUs (AMD EPYC).", "vibrations by B3LYP-D4 in C-PCM water, in PySCF, 4 runs (3 to 9 atoms): 7 to 85 s each on 4 vCPUs (AMD EPYC).", "search by a learned potential (OrbMol-v2) plus a model of solvation, 2 runs (17 atoms): 282 to 508 s each on 16 vCPUs (AMD EPYC)."]}